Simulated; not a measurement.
{"formula": "HfIr3Ga2", "space_group": "P4/mmm", "property": "plasma frequency and Fermi velocity", "method": {"name": "r²SCAN", "program": "The DFT code and BoltzTraP2 26.3.1", "known_error": "In our tests on 28 metals, its plasma frequencies missed the measured ones by 13% in the median and were mostly too high, most of all in the magnets Fe and FeSn, at 1.7 and 2.6 times the measured."}, "notes": ["BoltzTraP2 interpolated the bands from 225 irreducible k-points. The sums over the Fermi surface are at 300 K, without spin–orbit coupling. The plasma frequency is Drude's, unscreened. All electrons are taken to have one mean free path λ, which isn't calculated. Correlations that make electrons heavier are left out."], "values": {"plasma_frequency_eV": 5.64, "rms_fermi_velocity_1e5_m_per_s": 9.11, "resistivity_times_mean_free_path_1e-16_ohm_m2": 14.8, "lowest_plasma_frequency_eV": 5.54, "highest_plasma_frequency_eV": 5.83, "resistivity_times_mean_free_path_along_best_axis_1e-16_ohm_m2": 14.3, "resistivity_times_mean_free_path_along_worst_axis_1e-16_ohm_m2": 15.8}, "structure": {"cell": {"a": 2.986, "c": 10.034}, "sites": [["Hf", "1a", 0, 0, 0], ["Ir", "1d", 0.5, 0.5, 0.5], ["Ir", "2h", 0.5, 0.5, 0.1906], ["Ga", "2g", 0, 0, 0.3431]], "relaxed_in": "r²SCAN", "starting_structure": "a calculated one from the Alexandria database"}, "ground_state": {"method": "r²SCAN", "program": "dft", "energy_above_hull_meV_per_atom": 86, "magnetic_order": "none"}, "notes_on_the_results": {"notes": ["The plasma frequency is 5.54 eV in the ab plane and 5.83 along c, with a root mean square of 5.64. On their own k-mesh, these sums have 0.22 states per eV and atom at the Fermi level.", "The resistivity times λ is 14.3 × 10⁻¹⁶ Ω m² in the ab plane and 15.8 along c, with a harmonic mean of 14.8."]}, "run_times": {"this_property": ["r²SCAN single point with band energies, 3 runs (6 atoms, 486 k-points): from 12 s (bands at 90 k-points) to 25 s (bands at 320 k-points) on 4 vCPUs, summing to 54 s.", "BoltzTraP2, band interpolation and Boltzmann transport, 2 runs (6 atoms, 7 bands): 14 s (225 irreducible k-points) and 15 s (90 irreducible k-points) on 4 vCPUs (AMD EPYC).", "Together these used 5.5 vCPU-minutes."]}}